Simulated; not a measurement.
{"formula": "Mg14GaSi", "space_group": "P-6m2", "property": "electric field gradients and quadrupole couplings", "method": {"name": "r²SCAN", "program": "dft", "known_error": "In our tests on 74 crystals, 83 quadrupole couplings of various elements lay typically 10% from the measured ones, and within 25% four times in five, though small ones can be far off."}, "caution": "Some of these results are doubtful; see the notes after them.", "values": {"sites": null}, "structure": {"cell": {"a": 6.223, "c": 10.111}, "sites": [["Mg", "2g", 0, 0, 0.2496], ["Mg", "3j", 0.8333, 0.1667, 0], ["Mg", "3k", 0.8345, 0.1655, 0.5], ["Mg", "6n", 0.4973, 0.5027, 0.2527], ["Ga", "1c", "1/3", "2/3", 0], ["Si", "1d", "1/3", "2/3", 0.5]], "relaxed_in": "r²SCAN", "starting_structure": "a calculated one from the Alexandria database"}, "ground_state": {"method": "r²SCAN", "program": "dft", "energy_above_hull_meV_per_atom": 84, "magnetic_order": "none"}, "notes_on_the_results": {"notes": ["The gradients are for atoms at rest. Vzz is the tensor's principal value of largest size, in 10²¹ V/m², and η its asymmetry. C_Q is the size of eQVzz/h, for ⁶⁹Ga, which has spin 3/2 and Q = +171 mb (Stone, IAEA, INDC(NDS)-0833, 2021). A site's number counts its element's sites in the structure's order. None is given as a value, since a gradient at Ga didn't settle.", "The gradient at Ga didn't settle, since its Vzz of about +0.58 changes by 0.52 on a coarser mesh of k-points.", "Vzz at other sites: Mg1 +0.06, Mg2 +0.38 (with η = 0.88, so of unsure sign), Mg3 +0.57, Mg4 −0.36 (with η = 0.99, so of unsure sign), Si +0.91. Vzz at Si is unsure, since it changes much with the k-points.", "At another element's site that isn't called unsure, a coarser mesh of k-points may change the gradient by up to a quarter, or by 0.04 × 10²¹ V/m² where it is small.", "The remaining notes are on the crystal's structure and ground state.", "Learned potentials relaxed some other structures of this formula and put them higher, and DFT didn't calculate them, so one may still be lower."]}, "run_times": {"this_property": ["r²SCAN single point with electric field gradients (16 atoms, 700 k-points): 16 s on 16 vCPUs (Intel Xeon).", "r²SCAN single point with electric field gradients (16 atoms, 320 k-points): 29 s on 4 vCPUs (Intel Xeon).", "Together these used 6.2 vCPU-minutes."]}}